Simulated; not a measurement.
{"formula": "KPdNpTe3", "space_group": "P2_1/m", "property": "Bader charges", "method": {"name": "r²SCAN+rVV10, with Bader's analysis of the density", "program": "our DFT code", "known_error": "In our tests on over 100 crystals, our DFT code's and VASP's mean charges of an element differed by 0.01 e in the median, and by about 0.3 e at most, in perchlorates, where our DFT code's match a calculation with all the electrons."}, "notes": ["Sites are numbered by element in the order of the structure's list, and are given only where an element's atoms differ by 0.05 e or more.", "A Bader charge is not an oxidation state: in a salt it's usually smaller, and in an alloy it also counts how the atoms share the space.", "Our own script averages the atoms' charges, and gives any maximum of the density on a bond between two like atoms of a non-metal or metalloid to those atoms.", "Electrons between the atoms, as in an electride, count as an atom's unless the density has a maximum there.", "The values leave out spin–orbit coupling.", "The remaining notes are on the crystal's structure and ground state.", "A partly filled 5f shell has several states in r²SCAN, and a calculation can end in one that is up to 0.1 eV per atom above the lowest, with another gap and another ranking of the magnetic orders. In our tests, r²SCAN's volumes for metals with moments on uranium, plutonium or americium ran from 6% too small to 15% too large.", "The ground state's moments on neptunium are the spins alone, without the orbital moments that spin–orbit coupling brings. The real moments on neptunium, and their order, may be quite different, and in many such metals they vanish.", "DFT can miss strong correlation in the 5f bands of neptunium, so the real states at the Fermi level may be quite different.", "r²SCAN+rVV10 can give a metal moments that are too large, or that the real one lacks, and can choose the wrong order."], "structure": {"cell": {"a": 9.473, "b": 4.391, "c": 10.115, "beta": 109.66}, "sites": [["K", "2e", 0.2063, 0.25, 0.2443], ["Pd", "2e", 0.09, 0.25, 0.5907], ["Np", "2e", 0.6865, 0.25, 0.1535], ["Te", "2e", 0.099, 0.25, 0.8671], ["Te", "2e", 0.5411, 0.25, 0.8294], ["Te", "2e", 0.7926, 0.25, 0.4762]], "relaxed_in": "r²SCAN+rVV10", "starting_structure": "a calculated one from the Alexandria database"}, "values": {"mean_charges_e": {"K": 0.8, "Pd": -0.22, "Np": 1.63, "Te": -0.74}, "charges_of_unlike_sites_e": {"Te1": -0.87, "Te2": -1.04, "Te3": -0.31}, "mean_basin_volumes_Å3": {"K": 21.9, "Pd": 21.1, "Np": 22.4, "Te": 42.7}}, "ground_state": {"method": "r²SCAN+rVV10", "program": "our DFT code", "energy_above_hull_meV_per_atom": 103, "magnetic_order": "antiferromagnetic"}, "notes_on_the_results": {"notes": ["The basins leave out 2% of the cell, where the density is under 0.001 electrons per bohr³."]}, "run_times": {"this_property": ["Our DFT code, r²SCAN+rVV10 single point with Bader charges, with its SCF unconverged (24 atoms, 120 k-points, spin-polarised): 12 min on 16 vCPUs (Intel Xeon).", "Our DFT code, r²SCAN+rVV10 single point with Bader charges (24 atoms, 120 k-points, spin-polarised): 30 min on 32 vCPUs (Intel Xeon).", "Together these used 19 vCPU-hours."]}}